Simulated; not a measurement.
{"material": "amorphous Si₆₅Na₂₂Ba₁₃ oxide", "nominal_atomic_percent": {"Ba": 5.12, "Na": 8.66, "O": 60.63, "Si": 25.59}, "how_its_cells_were_made": "The learned potential PET-MAD-S 1.6 cooled 6 melts of about 99 atoms (starting temperature 3700 to 4200 K) at 81 to 93 K/ps, with its pressure corrected to DFT's, to 45% of their starting temperature, and then to 300 K in a few ps. VASP, in r²SCAN+rVV10 without spin, then relaxed each glass's atoms and volume at 0 K. Springs kept the hot anions from pairing. So fast a quench leaves more disorder than a real glass has, and the composition may really crystallise or unmix.", "cell": "Number 6 of 6. One cell's values scatter about the glass's.", "atoms_in_the_cell": {"Ba": 5, "Na": 10, "O": 62, "Si": 26}, "structure": {"method": "A learned potential's quench, last relaxed in r²SCAN+rVV10 by our DFT code.", "cubic_cell_side_angstrom": 11.535, "positions_angstrom": {"Ba": [[5.07, 11.27, 9.4], [4.35, 9.38, 5.55], [0.96, 3.52, 3.12], [9.53, 0.72, 2.7], [10.26, 7.27, 1.15]], "Na": [[3.67, 8.49, 10.71], [6.96, 0.1, 5.43], [4.43, 3.14, 1.23], [4.93, 5.63, 4.23], [6.24, 6.09, 0.27], [4.16, 1.51, 4.31], [10.95, 2.32, 6.63], [10.81, 6.29, 5.2], [4.79, 8.66, 2.22], [2.65, 11.42, 1.86]], "O": [[9.98, 10.89, 9.57], [8.47, 6.42, 11.12], [5.65, 3.91, 11.12], [0.25, 6.19, 7.52], [1.51, 7.89, 9.06], [6.17, 7.76, 7.58], [8.89, 10.69, 4.63], [8.16, 3.51, 2.9], [5.54, 10.69, 3.7], [5.41, 3.6, 3.38], [4.1, 6.89, 0.8], [8.73, 5.15, 4.88], [7.16, 8.39, 1.76], [0.31, 1.47, 1.47], [10.52, 7.12, 9.68], [0.86, 7.92, 4.18], [1.07, 10.35, 8.74], [0.66, 0.83, 10.35], [10.3, 5.22, 2.76], [7.96, 9.17, 8.89], [8.97, 3.8, 7.08], [8.55, 9.57, 11.46], [5.84, 9.53, 11.28], [2.62, 4.63, 1.49], [4.76, 0.9, 1.8], [2.96, 2.63, 6.97], [1.54, 8.96, 6.52], [4.86, 3.52, 8.48], [8.34, 6.46, 8.34], [6.06, 7.59, 4.06], [9.52, 1.98, 8.76], [0.25, 3.27, 11.0], [3.94, 0.28, 6.3], [7.82, 0.18, 10.01], [8.15, 8.67, 6.28], [0.46, 3.71, 8.25], [0.61, 10.56, 4.53], [11.08, 1.49, 4.54], [1.51, 7.23, 1.62], [7.2, 3.05, 5.28], [6.9, 1.33, 3.37], [6.75, 5.3, 6.64], [3.53, 9.33, 8.22], [2.57, 3.45, 9.63], [7.3, 3.36, 9.08], [10.55, 8.76, 5.65], [7.8, 6.1, 2.6], [2.79, 10.79, 10.83], [2.62, 5.02, 7.52], [0.61, 4.41, 5.63], [9.62, 4.59, 9.53], [3.1, 6.62, 3.28], [9.87, 1.45, 11.31], [6.33, 10.4, 7.2], [2.8, 9.29, 3.02], [8.8, 8.14, 3.81], [0.98, 5.56, 10.04], [6.0, 5.69, 9.19], [2.08, 1.18, 3.86], [1.25, 0.75, 6.4], [2.7, 0.76, 8.66], [7.14, 11.04, 1.58]], "Si": [[9.16, 6.17, 9.73], [8.81, 4.98, 3.22], [1.03, 4.8, 7.09], [2.07, 7.91, 3.05], [2.93, 6.17, 1.6], [1.04, 3.95, 9.79], [9.35, 0.85, 9.9], [6.8, 2.93, 3.66], [7.37, 7.6, 3.19], [2.74, 1.01, 7.03], [6.78, 6.31, 7.94], [11.52, 1.73, 11.5], [7.08, 9.64, 0.72], [0.53, 9.13, 5.25], [5.94, 0.18, 2.54], [8.84, 3.47, 8.67], [3.29, 3.65, 8.17], [1.97, 9.16, 8.11], [7.88, 4.33, 5.99], [1.82, 11.4, 9.74], [0.43, 6.72, 9.06], [9.08, 9.2, 5.07], [5.91, 4.08, 9.61], [0.9, 0.65, 4.77], [8.55, 10.18, 9.95], [7.15, 9.08, 7.46]]}}, "density": {"method": "The volume that VASP's r²SCAN+rVV10 gave after the learned potential's quench.", "known_error": "It was 4% from the measured density (root mean square) in 45 oxide glasses and dense films.", "g_per_cm3": 2.85}, "thermal_conductivity": {"method": "Calculated by the harmonic theory of Allen and Feldman, in r²SCAN+rVV10 without spin, by our plane-wave PAW DFT code. That relaxed the cell's atoms again at its volume, to 0.003 eV/Å, and found its force constants by perturbation theory, at 500 eV and Γ. They were interpolated to 4×4×4 wavevectors, with the long-ranged forces of the Born charges. A mode's diffusivity sums its couplings to the others by the heat flux, and we gave that sum's delta function a Gaussian's standard deviation of 1.2 meV, which is four spacings of the lower half of the modes. The modes have Bose–Einstein statistics, and the structure is frozen at every temperature. Anharmonicity, the long free paths of sound waves, any electrons' heat and a film's interfaces are left out.", "known_error": "It usually reads low, and it failed its check on films. For about 55 bulk oxide glasses at room temperature, it gave a median 0.8 of the measured value, and 0.65 to 1.1 for eight in ten. About a quarter of those were measured as diffusivities, which we multiplied by our own heat capacities. For 19 oxide and nitride films the median was 0.8 too, but that range was 0.5 to 1.6, and it predicted the changes between one laboratory's films no better than assuming none. In–Zn and In–Ga–Zn oxides read 0.45 to 0.75, and no oxide of Hf or Zr could be checked. Other temperatures are nearly unchecked, and the cold values can be much lower still, as Si₃N₄'s was at 100 K.", "at_300_k_w_per_m_k": 0.574, "along_x_y_and_z_at_300_k_w_per_m_k": [0.526, 0.703, 0.492], "by_temperature_w_per_m_k": {"100 K": 0.328, "150 K": 0.425, "200 K": 0.491, "250 K": 0.538, "300 K": 0.574, "400 K": 0.625, "500 K": 0.659, "600 K": 0.681}}, "dielectric_response": {"method": "Perturbation theory in r²SCAN+rVV10 by our DFT code, on a shifted 2×2×2 mesh, with the ions' part from the harmonic modes at Γ. One soft mode can dominate that part in a cell.", "known_error": "These weren't themselves checked against measurements. In 356 oxide cells both constants were a median 2% above those of a method in VASP, whose static constant erred by about 25% against measured oxides. That one was 1.6 to 1.8 times too high for five of nine films with much La or Zr, and only 0.4 to 0.6 of the four highest measured constants, those of Nb₂O₅, SrTa₂O₆, LaLuO₃ and a bismuth borate.", "electronic_dielectric_constant": 2.35, "static_dielectric_constant": 6.14, "mean_born_charges_e": {"Ba": 2.57, "Na": 1.08, "O": -1.64, "Si": 3.0}}, "run_times": ["r²SCAN+rVV10 relaxation, perturbation theory with a field and Allen–Feldman sums in our DFT code (103 atoms): 517 s on 16 vCPUs (AMD EPYC)."]}